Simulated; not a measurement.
{"material": "amorphous SiO₂/largely crystalline HfO₂ with an oxide layer of 50% Ta and 50% V", "family": "dipole layers between amorphous silica and largely crystalline hafnia", "design": {"dopant": "Ta", "codopant": "V", "share": 50}, "added_cations_1e14_per_cm2": {"Ta": 3.63, "V": 3.63}, "method": "Learned potentials made this structure. NEP89 quenched the two films, and PET-MAD relaxed them, and then, with every mass set to 25 u, melted the middle of the stack at 5000 K, held it at 3200 K for 4.5 ps, cooled it to 1400 K in 9 ps and then to 100 K, and relaxed it. r²SCAN at 500 eV (PAW, Γ point, dipole correction) then relaxed it for up to 12 steps, towards 0.12 eV/Å. Atoms tagged 0 stayed where the potentials put them, and those tagged 2 moved as one body. The undoped stacks' and crystalline oxides' values were calculated beforehand in the DFT code, with the same PAW files. A threshold shift is the vacuum step of a blank, which is the same stack with a layer of HfO₂, less this stack's.", "check_against_measurements": "This method missed its check: for six elements, differences between mean shifts were 0.32 V off, where 0.25 was allowed and predicting no change gives 0.44. That supports a large change's direction, and not its size. The other quantities are unchecked. No measured shift was compared for V.", "limits": "There is no silicon channel, gate metal or fixed charge, and the layer was put at the interface by hand. The potentials have no explicit long-range electrostatics. PET-MAD's energies favour large dipoles more than r²SCAN's do, so it probably exaggerates differences between layers. The slab's free faces can set its gap. The melt's height is fixed by an assumed volume for each oxide, which the added thickness mostly repeats.", "note": "This is one small glass. Its step scatters from glass to glass by 0.6 to 1.2 V, depending on the layer, so only the mean of many is a prediction. A state's shares are as the DFT code divides it among the atoms, and another division would give other shares.", "zero_of_the_shifts": "The blank only adds HfO₂ to HfO₂, which should shift nothing, yet its vacuum step lies 0.26 ± 0.05 V from that of the stack with no layer, for an unknown cause. So the zero of these shifts is unsure by about that much, and those from the blank were mostly more negative than the measured ones.", "threshold_shift_of_all_cells_V": {"mean": -0.324, "standard_error": 0.056, "cells": 124, "mean_from_the_stack_with_no_layer": -0.07}, "r2SCAN": {"vacuum_step_hafnia_less_silica_eV": -1.27, "slab_gap_eV": 1.573, "highest_filled_state_shares": {"Si": 0.0, "O": 0.95, "Hf": 0.05, "Ta": 0.0, "V": 0.0}, "lowest_empty_state_shares": {"Si": 0.0, "O": 0.26, "Hf": 0.01, "Ta": 0.02, "V": 0.71}, "threshold_shift_V": -0.813, "largest_force_left_eV_per_angstrom": 0.116, "dopants": {"Ta": {"effective_coordination_number": 4.56, "oxygen_bond_angstrom": 1.896, "share_of_its_oxygens_on_Si": 0.22, "share_of_its_oxygens_on_Hf": 0.44}, "V": {"effective_coordination_number": 4.18, "oxygen_bond_angstrom": 1.754, "share_of_its_oxygens_on_Si": 0.18, "share_of_its_oxygens_on_Hf": 0.47}}, "Si_O_Si_bridges": 44, "oxygens_on_one_Si": 8, "O_O_bonds": 0}, "structure_from_the_learned_potentials": {"cell_angstrom": [10.5, 10.5, 30.0], "elements": "Si Si Si O O Si O Si O O O O O Si O Si O Si O O O Si O O Si O O O O O Si Si Si O Si Si O Si O O O O Si O Si O O O O O Si Si O O O Si Si O O O Si O O Si O O O O O O O O Hf O O O Hf O O O O O O O O O O O Hf Hf O O O O Hf O Hf Hf Hf Hf Hf O O O O Hf O Hf O Hf Hf O O O O Hf O O Hf O Hf Hf Hf O O Hf Hf O Hf Hf O O O O Hf O O O O O O O O O Ta O O O O O V O O O O O O O O Ta O O O Ta Ta V O V O V O O", "tags": "1000001001111010101000100000111111001100000110100011111111101111011010001222122122122221111112211121212112121222112111222112211122122121112212211111111111111111111111111111", "positions_angstrom": [[4.542, 9.079, 12.19], [4.351, 6.326, 8.884], [2.448, 8.462, 8.035], [2.838, 4.144, 6.195], [7.627, 9.33, 5.337], [5.653, 1.527, 7.785], [5.377, 0.532, 8.984], [7.677, 0.293, 6.032], [6.146, 0.677, 6.465], [2.731, 5.982, 15.752], [10.289, 8.028, 12.822], [4.095, 6.101, 10.445], [9.011, 5.705, 12.432], [7.079, 5.138, 6.138], [0.106, 10.355, 11.531], [1.261, 4.443, 6.445], [2.043, 4.585, 10.517], [0.442, 7.311, 6.386], [4.584, 9.116, 10.583], [1.574, 8.473, 6.652], [0.241, 3.421, 5.644], [9.214, 2.897, 5.96], [7.84, 3.74, 11.072], [8.537, 1.519, 5.301], [8.112, 7.9, 5.968], [5.745, 7.101, 8.726], [7.882, 7.853, 7.588], [10.353, 6.924, 7.837], [10.213, 3.539, 10.131], [1.564, 2.184, 11.66], [0.044, 7.505, 9.378], [0.452, 1.217, 12.332], [7.817, 5.33, 11.428], [0.138, 6.09, 10.117], [7.291, 6.694, 8.578], [4.309, 4.074, 6.874], [8.239, 9.57, 12.502], [9.639, 9.086, 11.766], [3.362, 9.729, 8.383], [4.557, 2.524, 7.186], [8.149, 4.062, 5.576], [8.451, 0.153, 7.45], [8.473, 1.536, 8.318], [9.506, 8.408, 10.272], [4.13, 10.331, 9.648], [7.405, 5.312, 7.729], [1.418, 8.362, 9.299], [3.285, 7.091, 7.95], [7.002, 2.208, 8.388], [9.685, 7.836, 5.533], [7.118, 10.138, 13.54], [9.077, 2.709, 10.882], [7.783, 6.28, 10.084], [3.419, 5.534, 12.798], [9.598, 2.118, 12.314], [2.713, 0.238, 13.686], [3.185, 2.069, 11.639], [8.844, 1.425, 9.894], [3.055, 9.521, 12.655], [4.376, 4.826, 8.308], [3.388, 4.92, 11.3], [6.428, 5.519, 12.318], [4.034, 3.412, 11.362], [0.716, 4.658, 9.644], [0.984, 4.418, 8.065], [3.39, 0.971, 10.481], [7.364, 1.147, 14.119], [9.368, 2.627, 7.558], [6.933, 9.493, 15.073], [7.318, 6.586, 5.403], [1.026, 5.926, 5.807], [5.529, 4.662, 5.948], [1.139, 9.821, 20.63], [3.767, 6.392, 22.876], [6.255, 1.145, 24.636], [3.768, 9.891, 22.878], [6.494, 2.914, 20.646], [6.297, 6.392, 22.679], [1.05, 6.388, 22.7], [5.12, 4.652, 21.069], [6.254, 4.643, 24.633], [3.455, 1.138, 24.696], [5.105, 1.379, 20.992], [8.694, 8.139, 24.699], [1.009, 4.638, 24.656], [6.254, 8.148, 24.629], [9.024, 2.885, 22.884], [4.971, 4.39, 14.323], [3.987, 1.299, 19.394], [3.902, 7.898, 19.297], [5.129, 7.926, 20.943], [0.826, 4.73, 17.17], [5.15, 6.268, 19.052], [6.296, 9.899, 22.675], [2.306, 6.389, 24.279], [0.097, 9.752, 18.926], [1.019, 6.377, 20.497], [6.749, 4.286, 17.726], [10.142, 1.136, 23.179], [9.289, 0.9, 19.024], [7.547, 9.89, 24.264], [0.259, 2.323, 16.195], [1.051, 9.89, 22.698], [4.158, 9.89, 18.958], [2.695, 2.994, 18.78], [2.306, 2.887, 24.279], [5.291, 2.964, 18.978], [10.139, 4.636, 23.182], [0.084, 7.042, 18.724], [7.547, 6.389, 24.266], [2.306, 9.889, 24.28], [9.024, 9.887, 22.882], [2.636, 8.333, 17.501], [2.37, 1.071, 20.524], [6.299, 2.888, 22.676], [1.136, 2.941, 20.561], [2.354, 0.755, 17.515], [8.099, 7.18, 19.876], [7.547, 2.886, 24.265], [3.454, 8.139, 24.695], [4.886, 4.641, 23.16], [3.862, 4.643, 19.387], [6.437, 6.368, 20.602], [1.051, 2.883, 22.697], [3.77, 2.89, 22.88], [1.373, 6.821, 17.104], [3.892, 9.766, 16.825], [2.562, 6.179, 18.896], [4.884, 8.143, 23.158], [4.887, 1.141, 23.159], [10.39, 8.121, 21.075], [1.01, 8.14, 24.656], [8.693, 4.636, 24.697], [10.421, 4.625, 20.951], [10.14, 8.139, 23.181], [7.243, 4.611, 19.683], [10.367, 1.105, 20.999], [2.369, 8.163, 20.538], [1.011, 1.14, 24.656], [8.697, 1.135, 24.698], [7.951, 1.945, 19.934], [9.024, 6.388, 22.887], [3.453, 4.64, 24.694], [5.562, 6.794, 14.842], [6.96, 1.124, 16.032], [5.347, 8.357, 17.054], [8.332, 8.272, 17.392], [8.758, 3.931, 17.344], [4.908, 7.589, 12.598], [7.048, 6.017, 16.921], [10.081, 3.961, 16.325], [0.342, 2.304, 18.72], [2.741, 2.921, 16.062], [9.838, 4.776, 14.84], [8.379, 0.848, 17.177], [0.277, 7.205, 15.497], [3.57, 1.515, 13.123], [5.689, 10.055, 12.792], [8.245, 9.694, 19.585], [6.878, 7.698, 16.155], [6.675, 2.917, 16.233], [1.137, 0.677, 13.716], [5.347, 0.688, 16.9], [3.745, 4.475, 15.685], [9.697, 6.649, 14.02], [9.025, 8.315, 19.005], [8.122, 7.252, 14.628], [5.156, 6.037, 13.364], [4.656, 4.605, 17.272], [1.659, 2.253, 17.337], [3.206, 10.223, 15.095], [2.411, 4.554, 20.785]]}, "structure_after_r2SCAN": {"cell_angstrom": [10.5, 10.5, 30.0], "elements": "Si Si Si O O Si O Si O O O O O Si O Si O Si O O O Si O O Si O O O O O Si Si Si O Si Si O Si O O O O Si O Si O O O O O Si Si O O O Si Si O O O Si O O Si O O O O O O O O Hf O O O Hf O O O O O O O O O O O Hf Hf O O O O Hf O Hf Hf Hf Hf Hf O O O O Hf O Hf O Hf Hf O O O O Hf O O Hf O Hf Hf Hf O O Hf Hf O Hf Hf O O O O Hf O O O O O O O O O Ta O O O O O V O O O O O O O O Ta O O O Ta Ta V O V O V O O", "tags": "1000001001111010101000100000111111001100000110100011111111101111011010001222122122122221111112211121212112121222112111222112211122122121112212211111111111111111111111111111", "positions_angstrom": [[4.55, 8.972, 12.168], [4.351, 6.326, 8.884], [2.448, 8.462, 8.035], [2.838, 4.144, 6.195], [7.627, 9.33, 5.337], [5.653, 1.527, 7.785], [5.41, 0.499, 8.972], [7.677, 0.293, 6.032], [6.146, 0.677, 6.465], [2.865, 5.692, 15.724], [10.398, 7.906, 12.799], [4.083, 6.066, 10.444], [9.046, 5.614, 12.399], [7.079, 5.138, 6.138], [0.132, 10.273, 11.572], [1.261, 4.443, 6.445], [2.069, 4.504, 10.524], [0.442, 7.311, 6.386], [4.629, 9.039, 10.558], [1.574, 8.473, 6.652], [0.241, 3.421, 5.644], [9.214, 2.897, 5.96], [7.865, 3.671, 11.06], [8.537, 1.519, 5.301], [8.112, 7.9, 5.968], [5.745, 7.101, 8.726], [7.882, 7.853, 7.588], [10.353, 6.924, 7.837], [10.241, 3.504, 10.146], [1.615, 2.102, 11.666], [0.074, 7.472, 9.378], [0.503, 1.141, 12.349], [7.85, 5.266, 11.391], [0.201, 6.06, 10.114], [7.291, 6.694, 8.578], [4.309, 4.074, 6.874], [8.286, 9.39, 12.528], [9.698, 8.977, 11.788], [3.362, 9.729, 8.383], [4.557, 2.524, 7.186], [8.149, 4.062, 5.576], [8.451, 0.153, 7.45], [8.473, 1.536, 8.318], [9.528, 8.348, 10.281], [4.179, 10.273, 9.64], [7.405, 5.312, 7.729], [1.429, 8.352, 9.301], [3.285, 7.091, 7.95], [7.002, 2.208, 8.388], [9.685, 7.836, 5.533], [7.153, 9.954, 13.543], [9.116, 2.652, 10.89], [7.809, 6.242, 10.068], [3.472, 5.356, 12.81], [9.652, 2.052, 12.314], [2.787, 0.16, 13.679], [3.238, 1.994, 11.63], [8.868, 1.388, 9.884], [3.07, 9.464, 12.605], [4.376, 4.826, 8.308], [3.429, 4.836, 11.277], [6.448, 5.478, 12.244], [4.083, 3.328, 11.298], [0.746, 4.616, 9.65], [0.984, 4.418, 8.065], [3.428, 0.885, 10.49], [7.427, 0.949, 14.131], [9.368, 2.627, 7.558], [6.964, 9.286, 15.066], [7.318, 6.586, 5.403], [1.026, 5.926, 5.807], [5.529, 4.662, 5.948], [1.279, 9.529, 20.578], [3.871, 6.071, 22.816], [6.358, 0.825, 24.575], [3.871, 9.57, 22.817], [6.601, 2.604, 20.589], [6.4, 6.071, 22.618], [1.153, 6.067, 22.639], [5.233, 4.344, 21.011], [6.357, 4.322, 24.572], [3.559, 0.817, 24.636], [5.209, 1.071, 20.917], [8.798, 7.819, 24.638], [1.113, 4.318, 24.595], [6.358, 7.827, 24.568], [9.128, 2.564, 22.823], [5.122, 4.235, 14.263], [4.116, 1.01, 19.302], [4.03, 7.606, 19.243], [5.236, 7.609, 20.89], [0.937, 4.468, 17.121], [5.281, 5.963, 18.993], [6.4, 9.578, 22.614], [2.41, 6.068, 24.218], [0.228, 9.446, 18.877], [1.134, 6.068, 20.426], [6.877, 4.047, 17.687], [10.245, 0.816, 23.118], [9.414, 0.601, 18.973], [7.651, 9.569, 24.203], [0.376, 2.09, 16.117], [1.155, 9.569, 22.637], [4.234, 9.593, 18.893], [2.812, 2.707, 18.678], [2.41, 2.566, 24.218], [5.404, 2.687, 18.928], [10.242, 4.316, 23.121], [0.211, 6.729, 18.673], [7.651, 6.069, 24.205], [2.41, 9.568, 24.219], [9.127, 9.567, 22.821], [2.773, 8.046, 17.413], [2.486, 0.775, 20.431], [6.402, 2.567, 22.615], [1.239, 2.634, 20.497], [2.457, 0.477, 17.444], [8.224, 6.873, 19.852], [7.65, 2.565, 24.204], [3.558, 7.818, 24.634], [4.989, 4.32, 23.099], [3.981, 4.347, 19.325], [6.549, 6.057, 20.557], [1.155, 2.562, 22.636], [3.873, 2.569, 22.819], [1.496, 6.554, 17.051], [4.007, 9.49, 16.758], [2.69, 5.895, 18.85], [4.988, 7.822, 23.097], [4.99, 0.82, 23.098], [10.489, 7.816, 20.99], [1.114, 7.82, 24.595], [8.797, 4.315, 24.636], [10.537, 4.315, 20.883], [10.244, 7.818, 23.12], [7.371, 4.317, 19.65], [10.474, 0.797, 20.932], [2.484, 7.871, 20.476], [1.114, 0.82, 24.595], [8.8, 0.815, 24.637], [8.063, 1.675, 19.828], [9.128, 6.068, 22.826], [3.557, 4.32, 24.633], [5.707, 6.636, 14.8], [7.037, 0.869, 16.041], [5.489, 8.103, 17.061], [8.474, 8.014, 17.404], [8.866, 3.714, 17.231], [4.829, 7.481, 12.63], [7.142, 5.777, 16.864], [10.205, 3.733, 16.231], [0.455, 2.006, 18.651], [2.868, 2.637, 15.987], [10.005, 4.592, 14.761], [8.487, 0.569, 17.138], [0.439, 7.014, 15.446], [3.635, 1.448, 13.116], [5.729, 9.899, 12.785], [8.392, 9.406, 19.612], [7.034, 7.482, 16.167], [6.747, 2.658, 16.238], [1.212, 0.605, 13.729], [5.437, 0.435, 16.961], [3.888, 4.198, 15.62], [9.837, 6.495, 13.975], [9.174, 8.027, 19.036], [8.291, 7.108, 14.639], [5.205, 5.922, 13.35], [4.772, 4.322, 17.217], [1.771, 1.985, 17.26], [3.348, 10.095, 15.049], [2.529, 4.231, 20.713]]}, "run_times": ["melt and quench of 2 cells with the learned potential PET-MAD, 64 runs (172 atoms): 1,992 to 7,139 s each on 4 vCPUs (AMD EPYC, Intel Xeon).", "r²SCAN relaxation, 128 runs (172 atoms): 123 to 1,000 s each on 16 vCPUs (AMD EPYC, Intel Xeon).", "HSE06 single point, 4 runs (172 atoms): 624 to 1,039 s each on 16 vCPUs (AMD EPYC, Intel Xeon)."]}